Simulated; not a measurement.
{"formula": "LaRhIrO6", "space_group": "P-31c", "property": "phonon spectrum", "method": {"name": "harmonic phonons by finite displacements in r²SCAN", "program": "The DFT code for the forces and phonopy 4.13 for the interpolation, with our own scripts for the force constants and sums", "known_error": "In our tests of r²SCAN on magnetic insulators, mostly with a U, the highest optical frequency at Γ, without any longitudinal shift, was typically 1% from the measured one and at worst 35% (17 crystals), and the entropy, which lacks the spins' part, up to 22% too low (4)."}, "notes": ["The force constants are from frozen waves at 4 distinct wavevectors, on a superlattice that is at least 10 Å across.", "The LO–TO splitting is from Born charges and ε∞ found by perturbation theory with PBEsol+U, on the crystal as relaxed in PBEsol+U, with a U of 2.5 eV on Ir and 3.5 eV on Rh, so the longitudinal modes and the highest frequency are less sure than the rest.", "The sums over the modes are given whether or not the crystal survives to each temperature, and leave out anharmonicity, thermal expansion and the spins' part.", "An instability between the calculated wavevectors could be missed, as could a weak one to a uniform strain.", "The Debye temperature is that of a Debye spectrum with the same mean frequency, and can lie far from the usual one, which rests on the sound waves.", "The dispersion's lines are in the reciprocal axes of the conventional cell, and run from Γ up to the wave that doubles the primitive cell. A point with * is interpolated, which is least sure for the lowest branches, and can make a real mode imaginary. At ζ = 0 the longitudinal modes have their shift for that direction.", "The values leave out spin–orbit coupling.", "The remaining notes are on the crystal's structure and ground state.", "The magnetic orders were compared without spin–orbit coupling, which is strong on Rh and Ir, and can change which is lowest.", "r²SCAN can choose the wrong magnetic order, or give one to a crystal that really has none."], "caution": "The crystal's structure or ground state is in some doubt; see the notes after the results.", "structure": {"cell": {"a": 5.223, "c": 10.284}, "sites": [["La", "2b", 0, 0, 0], ["Rh", "2c", "1/3", "2/3", 0.25], ["Ir", "2d", "2/3", "1/3", 0.25], ["O", "12i", 0.007, 0.3706, 0.6461]], "relaxed_in": "r²SCAN", "starting_structure": "a calculated one from the Alexandria database"}, "values": {"has_imaginary_modes": false, "highest_frequency_cm-1": 690, "optical_frequencies_at_gamma_cm-1": [70, 70, 90, 90, 95, 101, 112, 112, 167, 190, 191, 222, 222, 234, 239, 239, 271, 284, 284, 293, 293, 309, 309, 325, 325, 332, 351, 464, 474, 474, 486, 486, 497, 507, 507, 514, 524, 524, 525, 530, 536, 536, 554, 554, 564, 564, 574, 574, 642, 658, 690], "frequencies_at_zone_boundary_cm-1": {"M": [35, 58, 60, 75, 90, 100, 102, 103, 107, 110, 121, 139, 160, 169, 204, 206, 223, 229, 240, 249, 250, 262, 278, 282, 296, 310, 320, 333, 343, 344, 444, 451, 470, 477, 481, 485, 496, 512, 522, 525, 530, 531, 544, 555, 556, 560, 564, 568, 597, 602, 617, 619, 633, 658], "A": [43, 43, 43, 43, 70, 70, 105, 105, 105, 105, 158, 158, 191, 191, 231, 231, 231, 231, 258, 258, 287, 287, 287, 287, 318, 318, 318, 318, 343, 343, 479, 479, 479, 479, 495, 495, 516, 516, 516, 516, 527, 527, 545, 545, 545, 545, 570, 570, 570, 570, 615, 615, 679, 679], "L": [58, 58, 72, 72, 81, 81, 106, 106, 108, 108, 130, 130, 164, 164, 202, 202, 227, 227, 247, 247, 258, 258, 280, 280, 302, 302, 325, 325, 345, 345, 446, 446, 476, 476, 482, 482, 513, 513, 517, 517, 528, 528, 545, 545, 560, 560, 567, 567, 599, 599, 616, 616, 648, 648]}, "dispersion_cm-1": {"(ζ, 0, 0)": {"ζ = 0": [0, 0, 0, 70, 70, 90, 91, 95, 101, 112, 126, 167, 190, 191, 222, 222, 234, 239, 239, 271, 284, 285, 293, 293, 309, 310, 325, 325, 332, 351, 464, 474, 482, 486, 486, 497, 507, 514, 514, 524, 524, 525, 530, 536, 543, 554, 554, 564, 574, 574, 611, 642, 658, 690], "ζ = 1/4*": [20, 53, 59, 75, 82, 91, 98, 98, 102, 110, 121, 159, 163, 166, 219, 222, 227, 228, 249, 256, 264, 272, 288, 290, 306, 310, 314, 328, 341, 348, 465, 469, 473, 477, 480, 489, 502, 503, 519, 526, 528, 535, 537, 547, 555, 556, 564, 570, 574, 590, 608, 631, 640, 678], "ζ = 1/2": [35, 58, 60, 75, 90, 100, 102, 103, 107, 110, 121, 139, 160, 169, 204, 206, 223, 229, 240, 249, 250, 262, 278, 282, 296, 310, 320, 333, 343, 344, 444, 451, 470, 477, 481, 485, 496, 512, 522, 525, 530, 531, 544, 555, 556, 560, 564, 568, 597, 602, 617, 619, 633, 658]}, "(ζ, ζ, 0)": {"ζ = 0": [0, 0, 0, 70, 70, 90, 91, 95, 101, 112, 126, 167, 190, 191, 222, 222, 234, 239, 239, 271, 284, 285, 293, 293, 309, 310, 325, 325, 332, 351, 464, 474, 482, 486, 486, 497, 507, 514, 514, 524, 524, 525, 530, 536, 543, 554, 554, 564, 574, 574, 611, 642, 658, 690], "ζ = 1/3*": [71, 71, 81, 81, 91, 91, 104, 108, 111, 111, 112, 120, 166, 166, 187, 194, 196, 196, 255, 268, 268, 270, 291, 291, 305, 305, 314, 314, 342, 343, 430, 431, 479, 479, 483, 483, 507, 511, 511, 518, 518, 543, 556, 556, 558, 562, 562, 564, 599, 599, 623, 623, 640, 650], "ζ = 1/2": [35, 58, 60, 75, 90, 100, 102, 103, 107, 110, 121, 139, 160, 169, 204, 206, 223, 229, 240, 249, 250, 262, 278, 282, 296, 310, 320, 333, 343, 344, 444, 451, 470, 477, 481, 485, 496, 512, 522, 525, 530, 531, 544, 555, 556, 560, 564, 568, 597, 602, 617, 619, 633, 658]}, "(0, 0, ζ)": {"ζ = 0": [0, 0, 0, 70, 70, 90, 90, 101, 112, 112, 136, 167, 191, 191, 222, 222, 239, 239, 251, 271, 284, 284, 293, 293, 309, 309, 325, 325, 332, 351, 474, 474, 486, 486, 486, 497, 507, 507, 524, 524, 525, 530, 536, 536, 554, 554, 564, 564, 574, 574, 576, 642, 658, 690], "ζ = 1/4*": [22, 22, 39, 60, 60, 92, 96, 96, 110, 110, 144, 166, 191, 191, 225, 225, 237, 237, 253, 266, 285, 285, 291, 291, 312, 312, 323, 323, 336, 349, 475, 475, 484, 484, 490, 497, 510, 510, 522, 522, 526, 529, 539, 539, 551, 551, 567, 567, 573, 573, 589, 635, 666, 688], "ζ = 1/2": [43, 43, 43, 43, 70, 70, 105, 105, 105, 105, 158, 158, 191, 191, 231, 231, 231, 231, 258, 258, 287, 287, 287, 287, 318, 318, 318, 318, 343, 343, 479, 479, 479, 479, 495, 495, 516, 516, 516, 516, 527, 527, 545, 545, 545, 545, 570, 570, 570, 570, 615, 615, 679, 679]}}, "density_of_states": {"bin_width_cm-1": 40, "percent_of_modes": [1, 6, 11, 5, 3, 7, 7, 9, 6, 0, 1, 6, 10, 12, 8, 5, 3, 0]}, "mean_frequency_cm-1": 349, "mean_frequency_by_element_cm-1": {"La": 107, "Rh": 250, "Ir": 193, "O": 432}, "debye_temperature_of_the_mean_frequency_K": 670, "widest_gap_cm-1": 76, "branch_groups": [{"branches": 30, "range_cm-1": [0, 351], "kinetic_energy_percent": {"O": 46, "La": 20, "Ir": 18, "Rh": 16}}, {"branches": 24, "range_cm-1": [427, 690], "kinetic_energy_percent": {"O": 93}}], "zero_point_energy_meV_per_atom": 64.9, "vibrational_free_energy_meV_per_atom": {"50 K": 65, "100 K": 63, "200 K": 52, "298 K": 35, "600 K": -56, "1000 K": -231}, "vibrational_entropy_J_per_K_mol_atoms": {"50 K": 2.0, "100 K": 5.9, "200 K": 13.8, "298 K": 20.7, "600 K": 35.7, "1000 K": 47.9}, "isochoric_heat_capacity_J_per_K_mol_atoms": {"50 K": 3.7, "100 K": 8.0, "200 K": 15.1, "298 K": 19.2, "600 K": 23.2, "1000 K": 24.3}, "isochoric_specific_heat_at_298_K_J_per_g_K": 0.325, "mean_on_site_force_constant_N_per_m": {"La": 111, "Rh": 501, "Ir": 677, "O": 199}, "rms_displacement_along_one_axis_at_298_K_Å": {"La": 0.087, "Rh": 0.071, "Ir": 0.07, "O": 0.096}, "rms_displacement_along_one_axis_at_0_K_Å": {"La": 0.036, "Rh": 0.032, "Ir": 0.028, "O": 0.057}, "rms_displacement_by_axis_at_298_K_Å": {"La": {"c": 0.073, "perpendicular to c": 0.093}, "Rh": {"c": 0.079, "perpendicular to c": 0.066}, "Ir": {"c": 0.078, "perpendicular to c": 0.065}, "O": {"c": 0.104, "perpendicular to c": 0.091}}}, "ground_state": {"method": "r²SCAN", "program": "dft", "energy_above_hull_meV_per_atom": 47, "magnetic_order": "antiferromagnetic"}, "notes_on_the_results": {"notes": ["The optical frequencies at Γ are without the shift of the longitudinal modes, which takes none above the highest.", "The zone's boundary is listed only where a wave doubles the cell. The softest mode there has 44% of its kinetic energy on La, 27% on Ir, 16% on O and 14% on Rh, and moves the atoms mostly perpendicular to c. La moves furthest.", "The forces are those of its calculated antiferromagnetic order at 0 K.", "The remaining notes are on the crystal's structure and ground state.", "Without a U, the gap in r²SCAN of a compound with moments on an open d shell can be several times too narrow."]}, "run_times": {"this_property": ["r²SCAN single point, 48 runs (spin-polarised): from 17 s (18 atoms, 256 k-points) to 4.5 min (36 atoms, 128 k-points) on 16 vCPUs, summing to 80 min.", "PBEsol+U single point, 14 runs (18 atoms, spin-polarised): from 13 s (32 k-points, light settings) to 75 s (48 k-points) on 4 vCPUs (Intel Xeon), summing to 9.0 min.", "PBEsol+U search for the lowest filling of the orbitals, 2 runs (18 atoms, 12 k-points, spin-polarised, light settings): 10 to 60 s each on 4 vCPUs (Intel Xeon).", "PBEsol+U relaxation (18 atoms, 75 k-points, spin-polarised, 5 steps): 9 s on 16 vCPUs (AMD EPYC).", "PBEsol+U single point with band energies, 3 runs (18 atoms, 196 k-points, spin-polarised): from 13 s (bands at 45 k-points) to 23 s (bands at 73 k-points) on 16 vCPUs (AMD EPYC), summing to 52 s.", "PBEsol+U DFPT permittivity and Born charges with their ground state (18 atoms, 196 k-points, further k-points of its own for the field's response, spin-polarised): 57 s on 16 vCPUs (AMD EPYC).", "phonopy, phonon spectrum and thermal properties from given force constants (18 atoms): 13 s on 4 vCPUs (Intel Xeon).", "phonopy, phonon density of states from given force constants (18 atoms): 5 s on 4 vCPUs (Intel Xeon).", "phonopy, phonon dispersion from given force constants (18 atoms): 2 s on 4 vCPUs (Intel Xeon).", "Together these used 22 vCPU-hours."]}}